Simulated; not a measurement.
{"guest": "H", "face": "RuAl(110)", "about": "H on the face and between the atoms under it. That bears on whether it gathers at the face of a growing film of RuAl, or is buried in it. The face was cut from the crystal with a = 2.99 Å, with Al and Ru outermost. In r²SCAN+rVV10 a thinner clean slab has a lower magnetic state, which isn't used.", "coverage": "1 H atom in the cell, or 1.3 on each nm²", "method": "Plane-wave PAW DFT in VASP 6.6.1, with its usual datasets at 450 eV. rev-vdW-DF2 made the structures, from the proposals of the learned potential PET-MAD. RPBE, BEEF-vdW and r²SCAN+rVV10 are single points on those, with all lengths scaled to each one's own lattice. The face is an ideal one, in a small cell with no other defect, and energies are electronic unless they say otherwise. The slab is Al36Ru36, 10.6 Å thick with its lowest 24 atoms held, in a cell of 0.76 nm² by 24.1 Å. Its k-mesh is 3×3 for structures and 4×4 shifted for energies, which are extrapolated from a Gaussian smearing of 0.2 eV, and have a dipole correction. The slab's runs have no spin, and each state was tested for a magnet from one start in rev-vdW-DF2. Against rev-vdW-DF2's, lengths are +1.0% in RPBE, +0.6% in BEEF-vdW, -0.4% in r²SCAN+rVV10. A depth is measured from the surface that a ball of radius 4 Å traces as it rolls over the film's nuclei. An atom is on the face where that is negative, shallow down to 2.15 Å, and deep from there to 4.3 Å.", "search": "PET-MAD relaxed 224 starts of the atom, on the face and under it, and found 17 minima that leave the other atoms on their sites. DFT relaxed the lowest few of each zone. A zone's state is the lowest that ended there. Any structure in which whole planes of the film had slid was set aside, even if lower, since these values are for the unfaulted film. PET-MAD then tried 52 bands between near minima, and 48 pushes of the atom. A top is the highest saddle that DFT converged on the lowest route that was found between two states, and was followed down on both sides. A route may begin at any site on the face whose depth is less than −0.8 Å, since moves along the face are taken to be easier. A lower state or route may exist, and a hop this near the face needn't have the bulk's barrier.", "known_errors": ["Our check against measurements, mostly quoted ones, had only lone atoms in pure metals, with no halogen and only two on a lattice site. It added the interstitials' zero-point energies. For the deepest H's energy against the enthalpy of solution in the bulk, in 14 cases (H), rev-vdW-DF2 was off by a mean 0.11 eV (24% of their mean size), and by 21% in the changes between them, which met our mark. The first figure is 42% in RPBE, 52% in BEEF-vdW and 23% in r²SCAN+rVV10. For the face's state against the deepest, beside the enthalpy of segregation, in 15 cases (C, S, Si and H), rev-vdW-DF2 was off by a mean 0.29 eV (23% of their mean size), and by 56% in the changes between them, which missed our mark. The first figure is 25% in RPBE, 25% in BEEF-vdW and 30% in r²SCAN+rVV10. Those on a lattice site were off by 0.70 eV (50%) and 0.75 eV (79%), against measurements that we had marked beforehand as weak.", "For the barriers against measured ones, most of which are of diffusion in the bulk and were set beside the inner hop's, in 15 cases (C, H, N and O), rev-vdW-DF2 was off by a mean 0.24 eV (18% of their mean size), and by 34% in the changes between them, which missed our mark. The first figure is 17% in RPBE, 19% in BEEF-vdW and 19% in r²SCAN+rVV10.", "In random samples, the differences between a case's states and tops moved by a mean 0.01 eV (1% of their mean size) and at most 0.10 eV, in 174 cases, with two more k-points each way in rev-vdW-DF2. Lone atoms' formation energies then moved by a mean 0.01 eV (1% of their mean size) and at most 0.14 eV, in 171 cases. The Bader charges' grid wasn't tested.", "Our DFT code, a second code with its own datasets, differed on the energies between states and tops by a mean 0.02 eV (1% of their mean size) and at most 0.14 eV, in 122 cases, and in r²SCAN+rVV10 by a mean 0.02 eV (1% of their mean size) and at most 0.15 eV, in 122 cases. It didn't repeat the formation energies.", "On lattice sites, a larger slab moved those differences in rev-vdW-DF2 by a mean 0.11 eV (13% of their mean size) and at most 0.53 eV, in 18 cases, and the formation energies by a mean 0.09 eV (5% of their mean size) and at most 0.59 eV, in 20 cases.", "Between the atoms, a larger slab moved those differences in rev-vdW-DF2 by a mean 0.08 eV (4% of their mean size) and at most 0.37 eV, in 9 cases, and the formation energies by a mean 0.05 eV (4% of their mean size) and at most 0.20 eV, in 9 cases.", "With three times the starts, on the same potential, 1 of 119 states and 1 of 15 tops were new or over 0.05 eV lower."], "states": {"on the face": {"formation_energy_eV": {"from": "½ H2, in the gas", "rev-vdW-DF2": -0.67, "RPBE": -0.55, "BEEF-vdW": -0.49, "r²SCAN+rVV10": -0.8, "range": "0.31 eV, 49% of their mean size", "signs": "agree"}, "in_rev-vdW-DF2": {"depth_Å": -1.27, "height_over_the_clean_face's_outermost_atoms_Å": 0.98, "nearest_neighbours_Å": {"Ru": [1.81, 1.81], "Al": [2.05]}, "bader_charge_e": -0.35, "largest_move_of_a_film_atom_Å": 0.06, "strain_energy_of_the_film_without_its_guests_on_the_structures_mesh_eV": 0.03, "wavenumbers_cm-1": "411 1071 1151", "it_and_its_neighbours_Å": "H 0.00 0.00 0.98; Ru -0.83 1.31 0.04; Ru 0.18 -1.54 0.04; Al 1.69 0.60 -0.02"}}, "shallow": {"formation_energy_eV": {"from": "½ H2, in the gas", "rev-vdW-DF2": 0.34, "RPBE": 0.47, "BEEF-vdW": 0.54, "r²SCAN+rVV10": 0.3, "range": "0.24 eV, 58% of their mean size", "signs": "agree"}, "energy_over_that_on_the_face_eV": {"rev-vdW-DF2": 1.01, "RPBE": 1.02, "BEEF-vdW": 1.03, "r²SCAN+rVV10": 1.1, "range": "0.09 eV, 9% of their mean size", "signs": "agree"}, "in_rev-vdW-DF2": {"depth_Å": 0.0, "height_over_the_clean_face's_outermost_atoms_Å": -0.33, "nearest_neighbours_Å": {"Ru": [1.74, 1.81], "Al": [1.82, 1.82]}, "bader_charge_e": -0.59, "largest_move_of_a_film_atom_Å": 0.26, "strain_energy_of_the_film_without_its_guests_on_the_structures_mesh_eV": 0.27, "wavenumbers_cm-1": "769 1122 1330", "it_and_its_neighbours_Å": "H 0.00 0.00 -0.33; Ru 1.62 0.55 -0.01; Ru -0.37 -0.13 -2.09; Al -0.92 1.51 0.08; Al 0.20 -1.76 0.08"}}, "deep": {"formation_energy_eV": {"from": "½ H2, in the gas", "rev-vdW-DF2": 0.37, "RPBE": 0.49, "BEEF-vdW": 0.56, "r²SCAN+rVV10": 0.32, "range": "0.24 eV, 55% of their mean size", "signs": "agree"}, "energy_over_that_on_the_face_eV": {"rev-vdW-DF2": 1.04, "RPBE": 1.04, "BEEF-vdW": 1.05, "r²SCAN+rVV10": 1.12, "range": "0.08 eV, 8% of their mean size", "signs": "agree"}, "in_rev-vdW-DF2": {"depth_Å": 3.31, "height_over_the_clean_face's_outermost_atoms_Å": -3.59, "nearest_neighbours_Å": {"Ru": [1.68, 1.69], "Al": [1.84, 1.84]}, "bader_charge_e": -0.5, "largest_move_of_a_film_atom_Å": 0.12, "strain_energy_of_the_film_without_its_guests_on_the_structures_mesh_eV": 0.2, "wavenumbers_cm-1": "1027 1031 1789", "it_and_its_neighbours_Å": "H 0.00 0.00 -3.59; Ru -0.60 -0.21 -2.04; Ru 1.47 0.52 -4.24; Al -1.14 1.29 -4.25; Al -0.07 -1.72 -4.25"}}}, "barriers": {"rates": "By transition-state theory for one atom, at kT/h over the highest in free energy of the top and the two states, with no tunnelling or count of equivalent paths. Only that atom vibrates, harmonically and as in rev-vdW-DF2, with modes under 50 cm⁻¹ raised to that. At a top it has the two modes across its own motion.", "°C": [200, 300, 400], "from the face to the shallow state": {"route": "PET-MAD's route has 1 saddle. DFT tried the tops of 2 routes.", "inward": {"barrier_eV": {"rev-vdW-DF2": 1.01, "RPBE": 1.02, "BEEF-vdW": 1.03, "r²SCAN+rVV10": 1.1, "range": "0.09 eV, 9% of their mean size"}, "rev-vdW-DF2_zero_point_change_to_the_top_eV": -0.03, "rev-vdW-DF2_prefactor_at_300_°C_per_s": "8.4e+12", "log10_rate_constant_per_s": {"rev-vdW-DF2": [1.7, 3.7, 5.2], "RPBE": [1.7, 3.7, 5.1], "BEEF-vdW": [1.5, 3.6, 5.0], "r²SCAN+rVV10": [0.8, 2.9, 4.5], "range": [0.9, 0.8, 0.7]}}, "outward": {"barrier_eV": {"rev-vdW-DF2": 0.0, "RPBE": 0.0, "BEEF-vdW": 0.0, "r²SCAN+rVV10": 0.0, "range": "0.00 eV, of values near zero"}, "rev-vdW-DF2_zero_point_change_to_the_top_eV": -0.07, "rev-vdW-DF2_prefactor_at_300_°C_per_s": "1.1e+13", "log10_rate_constant_per_s": {"rev-vdW-DF2": [13.0, 13.1, 13.1], "RPBE": [13.0, 13.1, 13.1], "BEEF-vdW": [13.0, 13.1, 13.1], "r²SCAN+rVV10": [13.0, 13.1, 13.1], "range": [0.0, 0.0, 0.0]}}, "top_in_rev-vdW-DF2": {"depth_Å": -0.14, "height_over_the_clean_face's_outermost_atoms_Å": -0.19, "nearest_neighbours_Å": {"Ru": [1.8, 1.91, 2.24], "Al": [1.81, 1.81]}, "bader_charge_e": -0.6, "largest_move_of_a_film_atom_Å": 0.3, "strain_energy_of_the_film_without_its_guests_on_the_structures_mesh_eV": 0.33, "wavenumbers_cm-1": "704 1433", "it_and_its_neighbours_Å": "H 0.00 0.00 -0.19; Ru 1.70 0.57 -0.01; Al -0.77 1.61 0.08; Al 0.36 -1.75 0.09; Ru -0.22 -0.08 -2.08; Ru -2.11 -0.72 -0.02"}, "minima_on_its_two_sides_in_rev-vdW-DF2": {"outer": {"is": "on the face", "depth_Å": -1.5, "eV_against_the_top_on_the_structures_mesh": -0.75}, "inner": {"is": "shallow", "depth_Å": 0.02, "eV_against_the_top_on_the_structures_mesh": 0.0}}}, "from the shallow state to the deep state": {"route": "PET-MAD's route has 6 saddles, of which DFT tried the highest 4. DFT tried the tops of 2 routes.", "inward": {"barrier_eV": {"rev-vdW-DF2": 0.26, "RPBE": 0.24, "BEEF-vdW": 0.24, "r²SCAN+rVV10": 0.23, "range": "0.03 eV, 12% of their mean size"}, "rev-vdW-DF2_zero_point_change_to_the_top_eV": -0.02, "rev-vdW-DF2_prefactor_at_300_°C_per_s": "9.8e+12", "log10_rate_constant_per_s": {"rev-vdW-DF2": [10.4, 10.9, 11.3], "RPBE": [10.6, 11.0, 11.4], "BEEF-vdW": [10.7, 11.1, 11.4], "r²SCAN+rVV10": [10.7, 11.1, 11.5], "range": [0.3, 0.2, 0.2]}}, "outward": {"barrier_eV": {"rev-vdW-DF2": 0.23, "RPBE": 0.22, "BEEF-vdW": 0.21, "r²SCAN+rVV10": 0.21, "range": "0.02 eV, 9% of their mean size"}, "rev-vdW-DF2_zero_point_change_to_the_top_eV": -0.06, "rev-vdW-DF2_prefactor_at_300_°C_per_s": "1.1e+13", "log10_rate_constant_per_s": {"rev-vdW-DF2": [11.1, 11.5, 11.8], "RPBE": [11.3, 11.6, 11.9], "BEEF-vdW": [11.4, 11.7, 12.0], "r²SCAN+rVV10": [11.3, 11.7, 11.9], "range": [0.3, 0.2, 0.2]}}, "top_in_rev-vdW-DF2": {"depth_Å": 2.71, "height_over_the_clean_face's_outermost_atoms_Å": -2.93, "nearest_neighbours_Å": {"Ru": [1.7, 2.08, 2.11], "Al": [1.77, 1.77]}, "bader_charge_e": -0.54, "largest_move_of_a_film_atom_Å": 0.25, "strain_energy_of_the_film_without_its_guests_on_the_structures_mesh_eV": 0.34, "wavenumbers_cm-1": "1296 1567", "it_and_its_neighbours_Å": "H 0.00 0.00 -2.93; Ru -0.38 -1.43 -2.10; Al -1.03 -0.04 -4.37; Al 1.26 0.77 -1.95; Ru -1.34 1.38 -2.14; Ru 1.56 -0.68 -4.19"}, "minima_on_its_two_sides_in_rev-vdW-DF2": {"outer": {"is": "deep", "depth_Å": 2.37, "eV_against_the_top_on_the_structures_mesh": -0.17}, "inner": {"is": "deep", "depth_Å": 2.91, "eV_against_the_top_on_the_structures_mesh": -0.21}}}}, "run_times": ["rev-vdW-DF2 single points on a crystal at several volumes in VASP (2 atoms): 379 s on 16 vCPUs (AMD EPYC).", "RPBE single points on a crystal at several volumes in VASP (2 atoms): 29 s on 16 vCPUs (AMD EPYC).", "BEEF-vdW single points on a crystal at several volumes in VASP (2 atoms): 378 s on 16 vCPUs (AMD EPYC).", "r²SCAN+rVV10 single points on a crystal at several volumes in VASP (2 atoms): 96 s on 16 vCPUs (AMD EPYC).", "a search with the learned potential PET-MAD, 6 runs (72 to 73 atoms): 5 to 1,069 s each on 16 vCPUs (AMD EPYC, Intel Xeon).", "rev-vdW-DF2 relaxation of a slab in VASP, with the learned potential PET-MAD choosing the steps, 12 runs (72 to 73 atoms): 670 to 1,183 s each on 16 vCPUs (AMD EPYC, Intel Xeon).", "rev-vdW-DF2 single point on a slab in VASP, with Bader's charges by critic2, 8 runs (72 to 73 atoms): 516 to 1,241 s each on 16 vCPUs (AMD EPYC, Intel Xeon).", "RPBE, BEEF-vdW and r²SCAN+rVV10 single points on a slab in VASP, 6 runs (72 to 73 atoms): 2,503 to 4,859 s each on 16 vCPUs (AMD EPYC, Intel Xeon).", "rev-vdW-DF2 test for spin in VASP (72 atoms): 2,730 s on 16 vCPUs (Intel Xeon).", "rev-vdW-DF2 test for spin, force constants of a guest, and single point without it in VASP, 5 runs (73 atoms): 2,850 to 4,728 s each on 16 vCPUs (AMD EPYC).", "rev-vdW-DF2 search for a saddle in VASP, with the learned potential PET-MAD choosing the steps, 8 runs (73 atoms): 1,373 to 3,227 s each on 16 vCPUs (AMD EPYC, Intel Xeon).", "rev-vdW-DF2 relaxations from a saddle's two sides in VASP, with the learned potential PET-MAD choosing the steps, 3 runs (73 atoms): 2,539 to 3,631 s each on 16 vCPUs (AMD EPYC, Intel Xeon).", "rev-vdW-DF2 relaxation of a molecule, and its single points in four functionals, in VASP (2 atoms): 132 s on 16 vCPUs (AMD EPYC)."]}